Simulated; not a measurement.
{"film": "amorphous In–Ga–Zn oxide (In:Ga:Zn = 10:1:1)", "defect": "an oxygen vacancy", "method": "Plane-wave PAW DFT in VASP 6.6.1, with the potentials In_d, Ga_d_GW, Zn, O and H, at 450 eV, in a periodic amorphous cell of about 72 metal atoms, made self-consistent at the one k-point (¼, ¼, ¼). Each run begins with a rough one in PBEsol, which in a charged cell gives a BRMIX warning, as it starts from neutral atoms. Every run is a single point at a structure that r²SCAN relaxed in our DFT code, in a cell that a learned potential had quenched. A defect's structure is a minimum from a search about one site. It needn't be the lowest there, nor its charge the stable one. The cell has one defect for about 100 O, and a uniform background cancels any charge. Its O are matched to the perfect film's by the least movement, which also names any vacant site, and a distance from the defect is from the nearest of that site and its H. r²SCAN and LAK are meta-GGAs, and HSE06 is a screened hybrid. A quadrupole coupling, as NMR sees it, is C_Q = eQV_zz/h, where V_zz is the largest principal value in size of the electric field gradient at the nucleus, with the atoms at rest and no spin. η is that tensor's asymmetry, from 0 to 1, and near 1 the sign of C_Q means little. Q is 2.85783 for ²H, −25.58 for ¹⁷O, 772 for ¹¹⁵In, 107 for ⁷¹Ga and 122 for ⁶⁷Zn, in mb (Pyykkö, Mol. Phys. 116, 1328, 2018), the last good to 8%. The cores are frozen, so their polarisation is left out. The atoms described are any H, any hydroxyl's O, the nearest metal to any H on metal and, where electrons are trapped, the nearby metal or pair of metals whose spheres gain most s electrons in r²SCAN. Beside an H, those must also match the metals that hold the electrons in our DFT code. If that leaves no O or no metal, the most changed one is added, which is that within 4 Å whose 1s level the defect moves most, up or down. In, Ga and Zn count as bonded to O within 2.65, 2.35 and 2.5 Å, and to H within 2.45, 2.2 and 2.25, and H to O within 1.3.", "film's_making": "The film is modelled by 7 cubic, periodic and stoichiometric cells of 177 atoms, with no surface and no hydrogen of their own. A learned potential cooled each from a melt, at 30 K/ps from 1,900 to 700 K, at no pressure. Most compositions were cooled more slowly, but those like this one then tend to crystallise. 1 more of this film's cells was dropped for beginning to crystallise. r²SCAN relaxed the cells to zero pressure, though a cube keeps a shear stress of about 1 GPa, and aged them: it put a vacancy (neutral, and +2) or a proton at each O, or a hydride beside each metal atom, relaxed, undid that and relaxed again, and kept any form that was over 0.04 eV lower with no O–O or metal–metal bond. A wider search can still find lower ones. A sputtered or ALD film isn't made so, and its structure may differ.", "known_errors": "Against PySCF's r²SCAN with all electrons in 11 small molecules, the gradients at In, Ga and Zn were on average 10 to 12% too small with the usual potentials, and 2 to 4% with semicore ones, which free the next s and p shells. With either they were about 4% too small at O, and 3% too large at H. In four cells of amorphous InGaZnO₄, semicore potentials raised In's by 10%, Ga's by 9% and Zn's by 4%. No value here is corrected for that. In five defects' cells with the usual potentials, a cutoff of 600 eV or four k-points moved an element's in r²SCAN by under 1% on average. No larger cell was tried, and no second code has repeated a film.", "lab_check": "Against seven measured couplings of Zn, Ga and O in crystalline oxides and hydroxides, r²SCAN's median miss was 20%, which misses our bar of 15%, LAK's 20% and HSE06's 18%. r²SCAN's were 20 to 26% too small at three Ga, 43% at the one Zn, and up to 17% too large at three O. With semicore potentials, which we tried afterwards, its median miss was 18%. We found none at In or H, or in a film.", "series": "Quadrupole couplings: oxygen vacancies in amorphous In–Ga–Zn oxide (In:Ga:Zn = 10:1:1)", "cell": {"name": "cell 4, site 130", "atoms_with_no_defect": "In60 Ga6 Zn6 O105", "side_Å": 13.36, "film's_density_g/cm³": 6.57}, "charge": "+2", "metals_about_the_vacant_site_in_the_perfect_film": "In3Zn", "atoms_within_4_Å_of_the_defect_or_described_below,_by_their_numbers_in_this_cell,_xyz_in_Å": "the vacant site: 0.00 0.00 0.00; In 39: 1.07 1.41 -1.42; Zn 70: -2.08 -0.55 0.72; O 124: -1.25 0.85 1.75; In 5: 0.50 -2.07 -1.03; O 143: 1.59 1.73 0.69; O 133: -1.33 -2.13 -0.08; O 169: 1.56 -0.57 -2.00; In 18: 0.77 0.89 2.44; O 138: -2.73 0.36 -1.02; O 78: 2.33 -1.85 0.23; O 134: -0.41 2.95 -0.73; O 172: 1.30 -1.04 2.66; Zn 71: -1.57 2.59 0.86; O 175: -0.25 1.48 -3.08; O 142: -0.96 -1.76 -2.86; In 9: -2.85 -1.85 -1.78; In 23: -2.21 1.95 -2.61", "about_this_form": ["A wider search in r²SCAN has since found a lower form at this site and charge."], "nuclei": [{"nucleus": "¹⁷O of atom 169", "is": "the most changed O within 4 Å", "neighbours_(and_how_many_O_each_metal_has)": "In at 2.07 Å (5 O), In at 2.12 Å (5 O), In at 2.16 Å (5 O)", "from_the_defect_Å": 2.6, "in_the_perfect_film": "In at 2.08 Å (5 O), In at 2.14 Å (6 O), In at 2.25 Å (6 O)", "moved_from_there_Å": 0.28, "in_the_perfect_film_in_r²SCAN": {"C_Q_MHz": 3.75, "η": 0.09}, "C_Q_MHz": {"r²SCAN": 4.71, "LAK": 4.4, "HSE06": 4.94}, "η": {"r²SCAN": 0.27, "LAK": 0.28, "HSE06": 0.28}}, {"nucleus": "¹¹⁵In of atom 39", "is": "the most changed metal within 4 Å", "neighbours": "O at 2.06, 2.12, 2.13, 2.19 and 2.24 Å; nearest metal In at 3.23 Å", "from_the_defect_Å": 2.27, "in_the_perfect_film": "O at 2.10, 2.11, 2.16, 2.25, 2.26 and 2.36 Å; nearest metal In at 3.21 Å", "moved_from_there_Å": 0.18, "in_the_perfect_film_in_r²SCAN": {"C_Q_MHz": -237, "η": 0.37}, "C_Q_MHz": {"r²SCAN": 95, "LAK": 95, "HSE06": -101}, "η": {"r²SCAN": 0.99, "LAK": 0.97, "HSE06": 0.98}}], "other_atoms_within_4_Å": {"columns": "the atom (and its neighbours), its distance from the defect in Å, C_Q in MHz in the perfect film in r²SCAN, the same here in r²SCAN, LAK and HSE06, and η here in r²SCAN", "rows": ["Zn 70 (4 O, was 5 O) 2.27 20.4 22.9 23.4 23.2 0.59", "O 124 (In2Zn2) 2.31 -1.79 1.11 0.94 1.24 0.52", "In 5 (5 O, was 6 O) 2.36 236 360 351 382 0.89", "O 143 (In3Zn) 2.45 -2.71 -4.06 -3.85 -4.28 0.62", "O 133 (In3Zn) 2.51 -2.46 -1.77 -1.60 -1.92 0.94", "In 18 (4 O, was 5 O) 2.71 174 266 262 284 0.52", "O 138 (In3Zn) 2.94 3.22 2.98 2.78 3.17 0.18", "O 78 (In4) 2.99 2.96 2.97 2.83 3.07 0.67", "O 134 (In3Zn) 3.07 -1.35 1.36 1.34 1.32 0.47", "O 172 (In3) 3.14 6.56 6.12 5.67 6.43 0.55", "Zn 71 (4 O) 3.15 -18.8 17.7 18.2 18.1 0.92", "O 175 (In4) 3.43 -1.55 1.53 1.55 -1.54 0.92", "O 142 (In4) 3.49 1.23 0.85 0.87 0.84 0.71", "In 9 (6 O) 3.84 -221 -247 -245 -261 0.65", "In 23 (5 O) 3.93 -370 -361 -358 -380 0.37"]}, "run_times": ["r²SCAN ground state, with core levels and field gradients, in VASP, 2 runs (176 to 177 atoms): 661 to 1,009 s each on 16 vCPUs (AMD EPYC, Intel Xeon).", "LAK ground state, with core levels and field gradients, in VASP (176 atoms): 692 s on 16 vCPUs (Intel Xeon).", "HSE06 ground state, with core levels and field gradients, in VASP (176 atoms): 1,979 s on 16 vCPUs (Intel Xeon)."]}